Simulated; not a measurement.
{"formula": "CrVS4", "space_group": "P-6m2", "property": "surface energy and work function", "of": {"face": "(0 0 0 1)", "terminations": ["S, with V at 1.49 Å beneath it as cut", "S, with Cr at 1.45 Å beneath it as cut"]}, "method": {"name": "r²SCAN+rVV10 on a slab", "program": "dft", "known_error": "In our r²SCAN tests on four faces of Fe and Ni, work functions were 0.25 to 1.0 eV too low, and Fe's mean surface energy matched measurement; other magnets' are untested."}, "notes": ["The slab was started in the crystal's magnetic order, and no other was tried at the face.", "The surface stress is rough: in our test on one face of a metal, it went from 0.8 to 1.9 N/m with the mesh and the thickness.", "Layers, chains or molecules can stay where they began, with forces under the limit, so the outer atoms' moves are unsure.", "The moments are sizes, for each element's outermost atoms, however deep those lie. Each is within a sphere whose radius is about 0.4 of its atom's shortest bond, so a change in that bond at the face changes the value by that alone.", "The cut breaks no bond between nearest neighbours.", "The slab's two sides differ, so its energy and stress are their means, and any pair of numbers is in the order of the terminations.", "The slab is bare and stoichiometric. A learned potential (PET-OMat) chose its cut, and r²SCAN+rVV10 relaxed it from the crystal's own positions, with its middle held. A reconstruction may have been missed, and no other thickness was tried.", "The remaining notes are on the crystal's structure and ground state.", "r²SCAN+rVV10 can choose the wrong magnetic order, or give one to a crystal that really has none."], "caution": "Some of these results are doubtful; see the notes after them.", "values": {"mean_surface_energy_J_per_m2": 0.18, "cleavage_energy_meV_per_A2": 23.0, "work_function_eV": null, "mean_tensile_surface_stress_averaged_over_directions_N_per_m": 0.0, "outer_atoms_move_out_from_slab_middle_A": [{"S": 0.0}, {"S": 0.0}], "moment_within_spheres_of_topmost_atoms_μB": [{"V": 0.9, "Cr": 1.64}, {"V": 0.9, "Cr": 1.64}], "their_moment_within_spheres_in_the_crystal_μB": [{"V": 0.9, "Cr": 1.63}, {"V": 0.9, "Cr": 1.63}]}, "structure": {"cell": {"a": 3.147, "c": 12.162}, "sites": [["Cr", "1a", 0, 0, 0], ["V", "1d", "1/3", "2/3", 0.5], ["S", "2g", 0, 0, 0.3777], ["S", "2h", "1/3", "2/3", 0.1188]], "relaxed_in": "r²SCAN+rVV10", "starting_structure": "a guess, made by putting other elements into another crystal's structure, and relaxing or resizing it with learned potentials", "slab": {"atoms": 24, "thickness_A": 12.2, "surface_cell": {"a": 5.44, "b": 6.31, "gamma": 90.0}}}, "ground_state": {"method": "r²SCAN+rVV10", "program": "dft", "energy_above_hull_meV_per_atom": 103, "magnetic_order": "ferrimagnetic"}, "notes_on_the_results": {"notes": ["The crystal has next to no gap, but the slab has one of 0.28 eV, and its Fermi level is taken at the middle of that. So its levels are unreliable, and aren't given as values.", "Another cut of this face gives 0.18 J/m², as the mean of its two sides.", "The remaining notes are on the crystal's structure and ground state.", "The crystal's relaxation began in space group P3m1 with 6 atoms in the primitive cell, and ended within 0.03 Å of the higher symmetry of space group P-6m2.", "In its magnetic order, a distortion strains the crystal by up to 0.2% and shifts atoms by up to 0.01 Å, which is averaged out in the structure that is given.", "Calculated moments can open a gap as narrow as this crystal's in one that is really a metal, as r²SCAN's do in TaSe₂, though a real gap may also be wider."]}, "run_times": {"this_property": ["The learned potential PET-OMat, first guess at the structure, which DFT may not use (24 atoms): 12 s on 4 vCPUs (AMD EPYC).", "The learned potential PET-OMat, screening and relaxations of candidate slabs, 2 runs: 4.2 min (at most 96 atoms, 7 faces) and 5.5 min (at most 200 atoms, 4 faces) on 16 vCPUs.", "r²SCAN+rVV10 relaxation in a fixed cell, 2 runs (24 atoms, 42 k-points, spin-polarised, cell with vacuum, 2 steps): 34 s each on 16 vCPUs (AMD EPYC).", "r²SCAN+rVV10 single point, 3 runs (24 atoms, spin-polarised): from 35 s (90 k-points, cell with vacuum) to 2.3 min (540 k-points) on 16 vCPUs (AMD EPYC), summing to 3.7 min.", "r²SCAN+rVV10 single point with band energies, 2 runs (24 atoms, 90 k-points, bands at 22 k-points, spin-polarised, cell with vacuum): 67 s to 1.7 min each on 16 vCPUs (AMD EPYC).", "Together these used 4.6 vCPU-hours.", "These runs were for 2 cuts of its faces together."]}}